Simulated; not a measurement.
{"film": "amorphous In–Ga oxide (In:Ga = 1:5)", "defect": "an oxygen vacancy", "method": "Plane-wave PAW DFT in VASP 6.6.1, with the potentials In_d, Ga_d_GW, Zn, O and H, at 450 eV, in a periodic amorphous cell of about 72 metal atoms, made self-consistent at the one k-point (¼, ¼, ¼). Each run begins with a rough one in PBEsol, which in a charged cell gives a BRMIX warning, as it starts from neutral atoms. Every run is a single point at a structure that r²SCAN relaxed in our DFT code, in a cell that a learned potential had quenched. A defect's structure is a minimum from a search about one site. It needn't be the lowest there, nor its charge the stable one. The cell has one defect for about 100 O, and a uniform background cancels any charge. Its O are matched to the perfect film's by the least movement, which also names any vacant site, and a distance from the defect is from the nearest of that site and its H. r²SCAN and LAK are meta-GGAs, and HSE06 is a screened hybrid. A shift is a core electron's binding energy, as XPS sees it, less its element's mean in the perfect cell. An initial-state shift has no hole, and is that of the depth of r²SCAN's 1s level, for the metals too. A shift with the hole comes from the cost in total energy of taking an electron from one atom's O 1s, In 3d, Ga 2p or Zn 2p shell and out of the cell, while the valence electrons relax, without spin, and the atoms and the other core electrons are held. That cost less the 1s level's depth is set against its mean over eight O, or two atoms of that metal, drawn at random from the perfect cell, and the difference is added to the initial-state shift. A defect's cell is aligned with the perfect one on the levels of the half of the atoms that lie furthest from the defect. The atoms described are any hydroxyl's O, the nearest metal to any H on metal and, where electrons are trapped, the nearby metal or pair of metals whose spheres gain most s electrons in r²SCAN. Beside an H, those must also match the metals that hold the electrons in our DFT code. If that leaves no O or no metal, the most changed one is added, which is that within 4 Å whose 1s level the defect moves most, up or down. In, Ga and Zn count as bonded to O within 2.65, 2.35 and 2.5 Å, and to H within 2.45, 2.2 and 2.25, and H to O within 1.3.", "film's_making": "The film is modelled by 8 cubic, periodic and stoichiometric cells of 180 atoms, with no surface and no hydrogen of their own. A learned potential cooled each from a melt, at 10 K/ps from 1,900 to 700 K, at no pressure. r²SCAN relaxed the cells to zero pressure, though a cube keeps a shear stress of about 1 GPa, and aged them: it put a vacancy (neutral, and +2) or a proton at each O, or a hydride beside each metal atom, relaxed, undid that and relaxed again, and kept any form that was over 0.04 eV lower with no O–O or metal–metal bond. A wider search can still find lower ones. A sputtered or ALD film isn't made so, and its structure may differ.", "known_errors": "An initial-state shift can have the wrong sign beside a defect: in our first 450 or so defects, r²SCAN's hole added 0.4 to 1.0 eV at a hydroxyl, and took 0.3 to 1.0 eV from a metal with trapped electrons, 0.2 ± 0.1 from a hydride's metal and 0.1 ± 0.2 from an O beside a vacancy. Beside a charged defect that was alone, with no free carriers, the shifts would be roughly 0.2 eV higher for each positive charge and lower for each negative one, which can be 100% of them, and that isn't added. The few drawn atoms leave the zero of the shifts with a hole unsure by about 0.04 eV, or 8% of a shift of 0.5 eV. In five defects' cells, a cutoff of 600 eV or four k-points moved r²SCAN's shifts by at most 0.01 eV, or 2% of their mean size. Between gases, such shifts were within about 5% of those of PySCF with all electrons, though each metal had only two or three gases. No larger cell was tried, and no second code has repeated a film.", "lab_check": "Against hydroxyls' measured O 1s shifts in eight crystalline hydroxides and oxyhydroxides, r²SCAN's were 14% (0.16 eV) off on average, mostly too small, which passes our bar of 25%. LAK's and HSE06's were 12% off. In amorphous InGaZnO₄, ZnGa₂O₄ and ZnAl₂O₄, seven separations of O 1s from a metal's line, less the same in that metal's own oxide, were 92% (0.23 eV) off in r²SCAN, which misses that bar, though the sources themselves scatter by 0.1 to 0.3 eV. The shifts of metal–metal bonds in GaSe and InSe had the right sign and were 33% too small, but are too few for a test. No shift at a vacancy or a hydride was checked.", "series": "XPS shifts: oxygen vacancies in amorphous In–Ga oxide (In:Ga = 1:5)", "cell": {"name": "cell 1, site 114, from a later search", "atoms_with_no_defect": "In12 Ga60 O108", "side_Å": 12.97, "film's_density_g/cm³": 5.5}, "charge": "+2", "metals_about_the_vacant_site_in_the_perfect_film": "Ga3", "atoms_within_4_Å_of_the_defect_or_described_below,_by_their_numbers_in_this_cell,_xyz_in_Å": "the vacant site: 0.00 0.00 0.00; O 120: 1.11 0.63 0.71; Ga 36: 1.42 -0.30 -0.88; O 87: -0.05 -0.20 -2.01; Ga 38: 0.09 -0.05 2.05; Ga 52: -1.47 0.82 -1.37; O 146: 1.01 -2.10 -0.68; O 104: -2.19 -0.87 -0.78; Ga 12: -0.74 -1.95 -1.39; O 108: -0.50 2.41 -1.30; O 114: -1.66 0.31 2.36; O 172: 0.26 -1.92 2.30; O 92: -2.65 1.70 -0.07; Ga 19: 1.73 2.67 0.77; O 148: 2.11 2.53 -1.08; O 130: 3.07 -0.12 -1.63; O 142: -1.29 -3.26 -0.04; O 99: 0.08 3.24 1.36; Ga 39: -0.24 -3.47 1.47; O 147: 1.21 0.03 3.62; In 3: -3.62 0.40 1.21; In 11: -1.57 3.67 -0.04", "about_this_form": ["A wider search in r²SCAN has since found a lower form at this site and charge."], "atoms": [{"line": "O 1s of atom 147", "is": "the most changed O within 4 Å", "neighbours_(and_how_many_O_each_metal_has)": "Ga at 1.88 Å (4 O), Ga at 1.90 Å (4 O), Ga at 1.93 Å (4 O)", "from_the_defect_Å": 3.81, "in_the_perfect_film": "Ga at 1.83 Å (4 O), Ga at 1.92 Å (5 O), Ga at 2.05 Å (5 O)", "moved_from_there_Å": 0.17, "initial-state_shift_in_r²SCAN_eV": 0.76, "of_which_the_change_from_the_perfect_film_eV": 1.02, "shift_with_the_hole_eV": {"r²SCAN": 0.79, "LAK": 0.8, "HSE06": 0.83}}, {"line": "Ga 2p of atom 38", "is": "the most changed metal within 4 Å", "neighbours": "O at 1.81, 1.82, 1.89 and 1.93 Å; nearest metal Ga at 2.79 Å", "from_the_defect_Å": 2.06, "in_the_perfect_film": "O at 1.89, 1.90, 1.96, 1.97 and 2.05 Å; nearest metal Ga at 2.89 Å", "moved_from_there_Å": 0.25, "initial-state_shift_in_r²SCAN_eV": 0.44, "of_which_the_change_from_the_perfect_film_eV": 0.5, "shift_with_the_hole_eV": {"r²SCAN": 0.5, "LAK": 0.48, "HSE06": 0.54}}], "other_atoms_within_4_Å": {"columns": "the atom (and its neighbours), its distance from the defect in Å, its initial-state shift in r²SCAN, and the change in that from the perfect film, in eV", "rows": ["O 120 (Ga3) 1.46 0.35 0.61", "Ga 36 (4 O) 1.70 -0.19 -0.30", "O 87 (Ga3) 2.02 -0.44 -0.52", "Ga 52 (5 O, was 6 O) 2.17 -0.44 -0.04", "O 146 (InGa2) 2.43 -0.31 -0.20", "O 104 (Ga3) 2.48 -0.23 -0.10", "Ga 12 (5 O, was 4 O) 2.50 -0.65 -0.40", "O 108 (InGa2) 2.78 -0.74 0.12", "O 114 (InGa2) 2.90 0.37 0.44", "O 172 (Ga3) 3.00 0.56 0.37", "O 92 (In2Ga2) 3.15 0.09 0.01", "Ga 19 (5 O, was 4 O) 3.28 -0.13 0.01", "O 148 (Ga3) 3.46 -0.03 -0.05", "O 130 (InGa2) 3.48 0.29 -0.28", "O 142 (Ga3) 3.51 -0.19 -0.28", "O 99 (InGa2) 3.51 -0.44 -0.09", "Ga 39 (4 O) 3.77 -0.25 -0.04", "In 3 (5 O) 3.84 0.27 -0.05", "In 11 (6 O) 3.99 -0.58 0.00"]}, "initial-state_shifts_in_r²SCAN_of_the_cell's_107_O": {"mean_change_from_the_perfect_film_of_the_13_within_4_Å_eV": 0.08, "greatest_eV": {"here": 1.08, "at_the_same_sites_in_the_perfect_film": 0.76}, "number_over_+0.8_eV": {"here": 6, "at_the_same_sites_in_the_perfect_film": 0}}, "rough_addition_to_the_shifts_beside_the_defect_if_it_were_alone,_with_no_background_or_free_carriers,_as_a_point_charge_in_the_film's_calculated_static_permittivity_eV": 0.44, "mean_seconds_for_one_hole_on_16_vCPUs,_with_the_last_two_starting_from_r²SCAN's_orbitals": {"the start in PBEsol": 252, "r²SCAN": 457, "LAK": 502, "HSE06": 2824}, "run_times": ["r²SCAN ground state, with core levels and field gradients, in VASP, 2 runs (179 to 180 atoms): 552 to 590 s each on 16 vCPUs (Intel Xeon).", "single points with a core hole in r²SCAN, then LAK, then HSE06, in VASP, 2 runs (179 atoms): 3,142 to 4,934 s each on 16 vCPUs (AMD EPYC).", "LAK ground state, with core levels and field gradients, in VASP (179 atoms): 804 s on 16 vCPUs (AMD EPYC).", "HSE06 ground state, with core levels and field gradients, in VASP (179 atoms): 3,822 s on 16 vCPUs (Intel Xeon)."]}